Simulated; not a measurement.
{"formula": "Ca2Ir3CuSn4", "space_group": "P-4m2", "property": "Bader charges", "method": {"name": "r²SCAN, with Bader's analysis of the density", "program": "our DFT code", "known_error": "In our tests on over 100 crystals, our DFT code's and VASP's mean charges of an element differed by 0.01 e in the median, and by about 0.3 e at most, in perchlorates, where our DFT code's match a calculation with all the electrons."}, "notes": ["Sites are numbered by element in the order of the structure's list, and are given only where an element's atoms differ by 0.05 e or more.", "A Bader charge is not an oxidation state: in a salt it's usually smaller, and in an alloy it also counts how the atoms share the space.", "Our own script averages the atoms' charges, and gives any maximum of the density on a bond between two like atoms of a non-metal or metalloid to those atoms.", "Electrons between the atoms, as in an electride, count as an atom's unless the density has a maximum there.", "The values leave out spin–orbit coupling."], "structure": {"cell": {"a": 4.448, "c": 10.874}, "sites": [["Ca", "2g", 0, 0.5, 0.2465], ["Ir", "1a", 0, 0, 0], ["Ir", "2g", 0, 0.5, 0.6335], ["Cu", "1b", 0.5, 0.5, 0], ["Sn", "1c", 0.5, 0.5, 0.5], ["Sn", "1d", 0, 0, 0.5], ["Sn", "2g", 0, 0.5, 0.8721]], "relaxed_in": "r²SCAN", "starting_structure": "a calculated one from the Alexandria database"}, "values": {"mean_charges_e": {"Ca": 1.46, "Ir": -1.46, "Cu": -0.16, "Sn": 0.4}, "charges_of_unlike_sites_e": {"Ir1": -1.24, "Ir2": -1.56, "Sn1": 0.59, "Sn2": 0.58, "Sn3": 0.21}, "mean_basin_volumes_Å3": {"Ca": 14.6, "Ir": 28.0, "Cu": 16.7, "Sn": 21.3}}, "ground_state": {"method": "r²SCAN", "program": "our DFT code", "energy_above_hull_meV_per_atom": 87, "magnetic_order": "none"}, "run_times": {"this_property": ["Our DFT code, r²SCAN single point with Bader charges (10 atoms, 384 k-points): 64 s on 4 vCPUs (Intel Xeon)."]}}